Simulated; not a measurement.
{"formula": "ZrO2", "space_group": "P2_1/c", "property": "a dopant's or impurity's charge states, levels and formation energy", "of": {"defect": "C on O's site", "site": ["O", "4e", 0.4311, 0.167, 0.6554]}, "series": ["Guests on O's site in ZrO2 (P2_1/c)", "C on O's site in different crystals"], "results": {"r²SCAN": {"method": {"name": "r²SCAN supercell at one k-point, searched from several starting structures in PBEsol, corrected for its size, and set against HSE06's band edges, with the energies of the states that are stable or nearly so from a larger supercell of 144 atoms", "program": "VASP 6.6.1 for the supercells and the alignment of the band edges, and our DFT code for the host's permittivities, gap in HSE06 and competing phases, with our own scripts for the search, the relaxations and the size correction", "known_error": "As it's run here, against 16 measured levels of s and p elements on a site (12 in Si or Ge), this method was 0.09 eV off on average, or 7% of the gap (34% at worst), where guessing mid-gap is 31% off. That passed our mark. It gave no value for 2 more. The tests of the method as it's run here weren't blind: the calculation, and our rules for which values count, were refined after results on those cases had been seen, though nothing was fitted to them. Formation energies were checked only for 8 interstitial 3d metals in Si, and were 0.43 eV (16%) from measured ones on average, and mostly too low.", "formation_energies": "They are VASP's, all lowered by 0.19 eV, which is our DFT code's difference from it on single points at a charge of +3, each with its own elements. That is because VASP's PAW files here are lighter. At a charge of +6 the shifted energy still lies about 0.27 eV above our DFT code's."}, "values": {"host_band_gap_in_HSE06_eV": 5.21, "stable_charges": null, "transition_levels": [{"charges": "+6/+4", "above_valence_band_eV": 2.25, "below_conduction_band_eV": 2.96}, {"charges": "+4/+3", "above_valence_band_eV": 2.39, "below_conduction_band_eV": 2.82}, {"charges": "+3/+2", "above_valence_band_eV": null, "below_conduction_band_eV": null}, {"charges": "+2/+1", "above_valence_band_eV": null, "below_conduction_band_eV": null}, {"charges": "+1/0", "above_valence_band_eV": null, "below_conduction_band_eV": null}, {"charges": "0/-1", "above_valence_band_eV": null, "below_conduction_band_eV": null}, {"charges": "-1/-2", "above_valence_band_eV": 3.34, "below_conduction_band_eV": 1.86}], "formation_energy_with_fermi_level_at_valence_band_top_eV": {"+6": -11.37, "+5": -8.56, "+4": -6.87, "+3": -4.49, "+2": null, "+1": 1.3, "0": null, "-1": 7.54, "-2": 10.88}, "formation_energy_with_fermi_level_in_mid_gap_eV": null, "growth_for_these_energies": {"favours_the_defect": "most", "chemical_potentials_from_elements_at_0_K_eV": {"C": 0.0, "O": -4.62}, "in_equilibrium_with": ["elemental C", "solid ZrC from the Materials Project"]}, "unpaired_electrons": {"+6": 0, "+4": 0, "+3": 1, "+2": 0, "+1": 1, "0": 0, "-1": 1, "-2": 0}}, "bader_charges": {"method": "Bader's partition of r²SCAN's density in our DFT code, on VASP's structures and spins, in units of e. They are usually much smaller than formal charges.", "by_the_cell's_charge": {"+6": {"guest": 2.33, "atom_that_it_replaces": -1.32, "nearest_neighbours": [{"element": "O", "count": 3, "mean_charge": -1.29, "in_the_perfect_crystal": -1.32}]}, "+4": {"guest": 1.07, "atom_that_it_replaces": -1.32, "nearest_neighbours": [{"element": "O", "count": 2, "mean_charge": -1.27, "in_the_perfect_crystal": -1.32}]}, "+3": {"guest": 0.54, "atom_that_it_replaces": -1.32, "nearest_neighbours": [{"element": "O", "count": 2, "mean_charge": -1.26, "in_the_perfect_crystal": -1.32}]}, "+1": {"guest": -0.46, "atom_that_it_replaces": -1.32, "nearest_neighbours": [{"element": "O", "count": 1, "mean_charge": -1.26, "in_the_perfect_crystal": -1.32}]}, "−1": {"guest": -1.43, "atom_that_it_replaces": -1.32, "nearest_neighbours": [{"element": "Zr", "count": 3, "mean_charge": 2.52, "in_the_perfect_crystal": 2.69}]}, "−2": {"guest": -1.73, "atom_that_it_replaces": -1.32, "nearest_neighbours": [{"element": "Zr", "count": 3, "mean_charge": 2.44, "in_the_perfect_crystal": 2.69}]}}}, "second_code": {"method": "Our DFT code repeated the stable states in r²SCAN as single points on VASP's structures and spins, with its own PAW files and its own energies of the elements. It then searched each for a lower electronic state, with the spin free and the atoms held. The structures, the band edges, any change in a larger supercell and any hydrogen-like estimate are taken from the first calculation, so those aren't checked.", "levels_above_valence_band": {"(+6/+4)": {"VASP_eV": 2.25, "dft_eV": 2.34, "difference_as_percent_of_the_gap": 1.8}, "(+4/+3)": {"VASP_eV": 2.39, "dft_eV": 2.47, "difference_as_percent_of_the_gap": 1.7}, "(−1/−2)": {"VASP_eV": 3.34, "dft_eV": 3.32, "difference_as_percent_of_the_gap": -0.5}}, "search_by_charge": {"+6": "It found no state more than 0.05 eV lower.", "+4": "It found no state more than 0.05 eV lower.", "+3": "It found no state more than 0.05 eV lower.", "+1": "It found no state more than 0.05 eV lower.", "−1": "It found no state more than 0.05 eV lower.", "−2": "It found no state more than 0.05 eV lower."}}, "g0w0": {"method": "Our DFT code ran G₀W₀ from r²SCAN, without spin–orbit coupling, on the host's own cell, with a k-mesh of 3×3×3, and on the defect's closed shells, with the supercell's 72 sites and one k-point. A closed shell's quasiparticle gives the level with the atoms held, and our own code corrects that for the cell's size, taking its charge as a point. VASP's energy of the relaxation that follows is added where an electron leaves, and subtracted where one arrives. A level that takes several electrons at once is the mean of its steps. These levels weren't converged in the cell's size or checked against measurements, and a d or f level can depend strongly on the functional from which G₀W₀ starts.", "host's_gap_eV": 5.5, "levels": {"(+6/+4)": {"r²SCAN's_level_as_percent_of_HSE06's_gap": 43, "no_value_in_G₀W₀": "Some of the charge went to a band."}, "(+4/+3)": {"r²SCAN's_level_as_percent_of_HSE06's_gap": 46, "G₀W₀'s_level_above_its_valence_band_eV": 2.56, "as_percent_of_its_gap": 47, "steps": [{"from_charge": 4, "to_charge": 3, "G₀W₀'s_level_with_the_atoms_held_eV": 3.64, "r²SCAN's_relaxation_energy_eV": 1.06, "change_in_a_larger_supercell_eV": -0.01}]}, "(−1/−2)": {"r²SCAN's_level_as_percent_of_HSE06's_gap": 64, "G₀W₀'s_level_above_its_valence_band_eV": 3.37, "as_percent_of_its_gap": 61, "steps": [{"from_charge": -2, "to_charge": -1, "G₀W₀'s_level_with_the_atoms_held_eV": 2.54, "r²SCAN's_relaxation_energy_eV": 0.84, "change_in_a_larger_supercell_eV": -0.01}]}}}}, "HSE06": {"method": {"name": "HSE06 supercell at one k-point, with the atoms relaxed from where r²SCAN left them after a search in PBEsol, and also from where the other hybrid did, and corrected for its size, with r²SCAN's changes of energy in a larger supercell of 144 atoms", "program": "Our DFT code, after the semilocal runs in VASP 6.6.1, with our own scripts for the search, the relaxations and the size correction", "known_error": "As it's run here, against 18 measured levels of s and p elements on a site (13 in Si or Ge), this method was 0.08 eV off on average, or 9% of the gap (36% at worst), and mostly too high, where guessing mid-gap is 32% off. That passed our mark. The tests of the method as it's run here weren't blind: the calculation, and our rules for which values count, were refined after results on those cases had been seen, though nothing was fitted to them."}, "values": {"host_band_gap_eV": 5.29, "stable_charges": null, "transition_levels": [{"charges": "+6/+4", "above_valence_band_eV": 2.6, "below_conduction_band_eV": 2.69}, {"charges": "+4/+3", "above_valence_band_eV": 2.61, "below_conduction_band_eV": 2.68}, {"charges": "+3/+1", "above_valence_band_eV": null, "below_conduction_band_eV": null}, {"charges": "+1/-1", "above_valence_band_eV": null, "below_conduction_band_eV": null}, {"charges": "-1/-2", "above_valence_band_eV": 3.33, "below_conduction_band_eV": 1.96}]}}, "DD-RSH-CAM": {"method": {"name": "DD-RSH-CAM supercell at one k-point, with the atoms relaxed from where r²SCAN left them after a search in PBEsol, and also from where the other hybrid did, and corrected for its size, with r²SCAN's changes of energy in a larger supercell of 144 atoms", "program": "Our DFT code, after the semilocal runs in VASP 6.6.1, with our own scripts for the search, the relaxations and the size correction", "known_error": "As it's run here, against 16 measured levels of s and p elements on a site (13 in Si or Ge), this method was 0.10 eV off on average, or 10% of the gap (42% at worst), and mostly too high, where guessing mid-gap is 31% off. That passed our mark. It gave no value for 2 more. The tests of the method as it's run here weren't blind: the calculation, and our rules for which values count, were refined after results on those cases had been seen, though nothing was fitted to them."}, "values": {"host_band_gap_eV": 6.33, "stable_charges": null, "transition_levels": [{"charges": "+6/+3", "above_valence_band_eV": 3.41, "below_conduction_band_eV": 2.92}, {"charges": "+3/+1", "above_valence_band_eV": null, "below_conduction_band_eV": null}, {"charges": "+1/-1", "above_valence_band_eV": null, "below_conduction_band_eV": null}, {"charges": "-1/-2", "above_valence_band_eV": 4.04, "below_conduction_band_eV": 2.29}]}}}, "explaining_quantities": {"about": "These are for the first supercell, and the charges that came out stable, except those whose energy is only an estimate. Each functional relaxes from the last one's structure, and stops once it's predicted to gain under 8 meV more (16 in r²SCAN, after its first step), so distances may be a few hundredths of an Å off its own minimum, or still the last one's. One k-point can split bonds that should be equal, by as much as 6% for a soft centre in a narrow gap, and so a splitting of that size doesn't show a real distortion. A guest's move off its site may be false too. Orbitals are Kohn–Sham ones at the supercell's one k-point, which misses the band edges, and count from that functional's own valence-band top with no correction for the cell's charge, so they aren't transition levels. The nearest atoms needn't all be bonded.", "host_band_edges_on_r²SCAN's_structure_with_the_mean_potentials_aligned": {"r²SCAN": {"valence_band_top_eV": 0.0, "conduction_band_bottom_eV": 4.15}, "HSE06": {"valence_band_top_eV": -0.7, "conduction_band_bottom_eV": 4.51}}, "host_static_permittivity_in_r²SCAN_principal_values": [16.5, 21.0, 22.8], "r²SCAN": {"moments_and_shares": "within VASP's atomic spheres", "nearest_atoms_of_the_replaced_atom_Å": {"Zr": [2.05, 2.07, 2.16], "O": [2.55]}, "by_charge": {"+6": {"is_settled": false, "nearest_atoms_Å": {"O": [1.27, 1.29, 1.31], "Zr": [2.53]}, "guest_off_its_site_Å": 2.28, "largest_move_of_a_host_atom_Å": 1.42, "the_cell's_moment_μB": 0, "highest_filled_orbital": {"eV": -0.14, "percent_on_the_guest": 0}, "lowest_empty_orbital": {"eV": 3.8, "percent_on_the_guest": 23}}, "+4": {"is_settled": false, "no_atom_moved_in_this_functional": true, "nearest_atoms_Å": {"O": [1.31, 1.31, 2.53], "Zr": [2.43]}, "guest_off_its_site_Å": 1.21, "largest_move_of_a_host_atom_Å": 0.95, "the_cell's_moment_μB": 0, "highest_filled_orbital": {"eV": 0.16, "percent_on_the_guest": 14}, "lowest_empty_orbital": {"eV": 2.83, "percent_on_the_guest": 30}}, "+3": {"is_settled": false, "no_atom_moved_in_this_functional": true, "nearest_atoms_Å": {"O": [1.38, 1.4], "Zr": [2.33, 2.48]}, "guest_off_its_site_Å": 1.06, "largest_move_of_a_host_atom_Å": 0.96, "the_cell's_moment_μB": 1, "moment_on_the_guest_μB": 0.3, "highest_filled_orbital": {"eV": 1.9, "percent_on_the_guest": 32}, "lowest_empty_orbital": {"eV": 3.35, "percent_on_the_guest": 25}}, "+1": {"is_settled": false, "nearest_atoms_Å": {"O": [1.42, 2.69], "Zr": [2.17, 2.22]}, "guest_off_its_site_Å": 1.01, "largest_move_of_a_host_atom_Å": 0.54, "the_cell's_moment_μB": 1, "moment_on_the_guest_μB": 0.36, "highest_filled_orbital": {"eV": 1.9, "percent_on_the_guest": 36}, "lowest_empty_orbital": {"eV": 3.52, "percent_on_the_guest": 25}}, "-1": {"is_settled": false, "no_atom_moved_in_this_functional": true, "nearest_atoms_Å": {"Zr": [2.11, 2.12, 2.23], "O": [2.67]}, "guest_off_its_site_Å": 0.31, "largest_move_of_a_host_atom_Å": 0.27, "the_cell's_moment_μB": 1, "moment_on_the_guest_μB": 0.34, "highest_filled_orbital": {"eV": 1.82, "percent_on_the_guest": 40}, "lowest_empty_orbital": {"eV": 2.99, "percent_on_the_guest": 29}}, "-2": {"is_settled": false, "no_atom_moved_in_this_functional": true, "nearest_atoms_Å": {"Zr": [2.04, 2.05, 2.11], "O": [2.67]}, "guest_off_its_site_Å": 0.33, "largest_move_of_a_host_atom_Å": 0.26, "the_cell's_moment_μB": 0, "highest_filled_orbital": {"eV": 1.94, "percent_on_the_guest": 36}, "lowest_empty_orbital": {"eV": 4.33, "percent_on_the_guest": 0}}}}, "HSE06": {"moments_and_shares": "Hirshfeld's and Voronoi's, in our DFT code", "nearest_atoms_of_the_replaced_atom_Å": {"Zr": [2.06, 2.06, 2.15], "O": [2.54]}, "by_charge": {"+6": {"is_settled": false, "nearest_atoms_Å": {"O": [1.26, 1.28, 1.29], "Zr": [2.53]}, "guest_off_its_site_Å": 2.13, "largest_move_of_a_host_atom_Å": 1.72, "the_cell's_moment_μB": 0, "highest_filled_orbital": {"eV": -0.15, "percent_on_the_guest": 0}, "lowest_empty_orbital": {"eV": 5.18, "percent_on_the_guest": 18}}, "+4": {"is_settled": false, "nearest_atoms_Å": {"O": [1.3, 1.3, 2.54], "Zr": [2.44]}, "guest_off_its_site_Å": 1.19, "largest_move_of_a_host_atom_Å": 0.97, "the_cell's_moment_μB": 0, "highest_filled_orbital": {"eV": 0.34, "percent_on_the_guest": 28}, "lowest_empty_orbital": {"eV": 4.15, "percent_on_the_guest": 35}}, "+3": {"is_settled": false, "nearest_atoms_Å": {"O": [1.37, 1.4], "Zr": [2.33, 2.49]}, "guest_off_its_site_Å": 1.04, "largest_move_of_a_host_atom_Å": 0.97, "the_cell's_moment_μB": 1, "moment_on_the_guest_μB": 0.4, "highest_filled_orbital": {"eV": 2.18, "percent_on_the_guest": 41}, "lowest_empty_orbital": {"eV": 4.43, "percent_on_the_guest": 34}}, "+1": {"is_settled": false, "nearest_atoms_Å": {"O": [1.42, 2.69], "Zr": [2.16, 2.23]}, "guest_off_its_site_Å": 1.01, "largest_move_of_a_host_atom_Å": 0.53, "the_cell's_moment_μB": 1, "moment_on_the_guest_μB": 0.54, "highest_filled_orbital": {"eV": 2.17, "percent_on_the_guest": 48}, "lowest_empty_orbital": {"eV": 4.63, "percent_on_the_guest": 37}}, "-1": {"is_settled": false, "nearest_atoms_Å": {"Zr": [2.1, 2.11, 2.22], "O": [2.66]}, "guest_off_its_site_Å": 0.29, "largest_move_of_a_host_atom_Å": 0.27, "the_cell's_moment_μB": 1, "moment_on_the_guest_μB": 0.55, "highest_filled_orbital": {"eV": 2.09, "percent_on_the_guest": 55}, "lowest_empty_orbital": {"eV": 4.03, "percent_on_the_guest": 45}}, "-2": {"is_settled": false, "nearest_atoms_Å": {"Zr": [2.01, 2.04, 2.09], "O": [2.67]}, "guest_off_its_site_Å": 0.31, "largest_move_of_a_host_atom_Å": 0.25, "the_cell's_moment_μB": 0, "highest_filled_orbital": {"eV": 2.14, "percent_on_the_guest": 52}, "lowest_empty_orbital": {"eV": 5.45, "percent_on_the_guest": 1}}}}, "DD-RSH-CAM": {"moments_and_shares": "Hirshfeld's and Voronoi's, in our DFT code", "nearest_atoms_of_the_replaced_atom_Å": {"Zr": [2.05, 2.07, 2.14], "O": [2.53, 2.56]}, "by_charge": {"+6": {"is_settled": false, "nearest_atoms_Å": {"O": [1.25, 1.27, 1.29, 2.69], "Zr": [2.54]}, "guest_off_its_site_Å": 2.12, "largest_move_of_a_host_atom_Å": 1.68, "the_cell's_moment_μB": 0, "highest_filled_orbital": {"eV": -0.14, "percent_on_the_guest": 0}, "lowest_empty_orbital": {"eV": 6.28, "percent_on_the_guest": 14}}, "+3": {"is_settled": false, "nearest_atoms_Å": {"O": [1.35, 1.39, 2.58], "Zr": [2.34, 2.48]}, "guest_off_its_site_Å": 0.99, "largest_move_of_a_host_atom_Å": 1.03, "the_cell's_moment_μB": 1, "moment_on_the_guest_μB": 0.41, "highest_filled_orbital": {"eV": 2.49, "percent_on_the_guest": 42}, "lowest_empty_orbital": {"eV": 5.51, "percent_on_the_guest": 32}}, "+1": {"is_settled": false, "nearest_atoms_Å": {"O": [1.4, 2.69, 2.75], "Zr": [2.15, 2.23]}, "guest_off_its_site_Å": 1.02, "largest_move_of_a_host_atom_Å": 0.51, "the_cell's_moment_μB": 1, "moment_on_the_guest_μB": 0.55, "highest_filled_orbital": {"eV": 2.54, "percent_on_the_guest": 57}, "lowest_empty_orbital": {"eV": 5.73, "percent_on_the_guest": 35}}, "-1": {"is_settled": false, "nearest_atoms_Å": {"Zr": [2.1, 2.12, 2.21], "O": [2.67, 2.7]}, "guest_off_its_site_Å": 0.24, "largest_move_of_a_host_atom_Å": 0.27, "the_cell's_moment_μB": 1, "moment_on_the_guest_μB": 0.56, "highest_filled_orbital": {"eV": 2.42, "percent_on_the_guest": 56}, "lowest_empty_orbital": {"eV": 5.02, "percent_on_the_guest": 45}}, "-2": {"is_settled": false, "nearest_atoms_Å": {"Zr": [2.01, 2.04, 2.07], "O": [2.68, 2.68]}, "guest_off_its_site_Å": 0.19, "largest_move_of_a_host_atom_Å": 0.25, "the_cell's_moment_μB": 0, "highest_filled_orbital": {"eV": 2.57, "percent_on_the_guest": 53}, "lowest_empty_orbital": {"eV": 6.49, "percent_on_the_guest": 1}}}}}, "structure": {"host": {"relaxed_in": "r²SCAN", "relaxed_by": "our DFT code", "cell": {"a": 5.153, "b": 5.225, "c": 5.33, "beta": 99.41}, "sites": [["Zr", "4e", 0.2239, 0.0421, 0.2903], ["O", "4e", 0.0504, 0.7427, 0.5221], ["O", "4e", 0.4311, 0.167, 0.6554]], "starting_structure": "a measured one from the Crystallography Open Database"}, "defect_in_r²SCAN": {"supercell_vectors_Å": [[6.014, -5.225, -5.27], [6.014, 5.225, -5.27], [3.43, 0.0, 10.51]], "the_16_nearest_atoms_from_the_guest_by_charge_Å": {"+6, not settled": [["O", -0.02, -0.36, 1.22], ["O", -0.14, -0.84, -0.97], ["O", 0.42, 1.2, -0.31], ["Zr", 2.16, 0.03, -1.33], ["O", -2.3, 1.07, 0.48], ["O", 2.45, -1.41, 0.2], ["Zr", -2.01, -0.34, 2.02], ["O", -1.8, 1.18, -2.15], ["O", -2.6, -1.54, 0.36], ["Zr", -1.32, 2.69, -0.78], ["O", 2.9, 1.18, 0.35], ["O", 1.01, 0.68, -2.92], ["Zr", 1.47, 2.42, 1.43], ["Zr", -1.33, -2.78, -0.82], ["O", -0.39, 3.14, 1.18], ["Zr", -0.77, -0.31, -3.4]], "+4, not settled": [["O", 0.26, 1.06, 0.71], ["O", -0.01, 0.07, -1.31], ["Zr", -1.98, 0.55, 1.29], ["O", 2.45, -0.51, -0.42], ["Zr", -1.32, -1.84, -1.42], ["Zr", 1.42, -2.14, 0.81], ["O", -2.73, -0.61, -0.33], ["Zr", 1.94, 1.05, -1.84], ["O", 0.52, -2.6, -1.09], ["O", -0.83, -0.18, 2.86], ["O", 1.96, -0.65, 2.2], ["O", -2.31, 1.98, -0.21], ["O", 0.73, 2.69, -1.31], ["Zr", 1.39, 3.25, 0.65], ["O", 2.98, 2.04, -0.25], ["Zr", 0.89, 0.85, 3.42]], "+3, not settled": [["O", -0.08, 0.17, -1.36], ["O", 0.21, 1.18, 0.73], ["Zr", -1.96, 0.66, 1.07], ["Zr", 1.35, -1.99, 0.62], ["O", 2.45, -0.39, -0.6], ["Zr", -1.35, -1.67, -1.57], ["O", 0.46, -2.5, -1.28], ["O", 1.94, -0.53, 2.03], ["O", -2.81, -0.48, -0.53], ["O", -0.91, -0.07, 2.76], ["Zr", 1.82, 1.13, -1.97], ["O", 0.64, 2.78, -1.43], ["O", -2.36, 2.12, -0.4], ["Zr", 0.82, 0.97, 3.2], ["Zr", 1.31, 3.33, 0.51], ["O", 2.9, 2.14, -0.41]], "+1, not settled": [["O", -0.13, 0.64, 1.27], ["Zr", -1.25, 1.75, -0.32], ["Zr", 1.86, -1.04, -0.62], ["O", 2.55, 0.49, 0.7], ["O", 0.6, 2.69, -0.03], ["O", 0.71, -2.69, -0.05], ["O", -2.73, 0.53, 0.75], ["Zr", -1.6, -0.63, 2.32], ["O", -2.17, 0.58, -1.94], ["O", 1.0, -1.56, -2.52], ["O", 0.14, -1.73, 2.61], ["Zr", -0.74, -0.62, -2.99], ["Zr", 1.44, 2.07, 1.87], ["O", -2.22, -2.08, 0.92], ["O", -1.74, -2.1, -1.7], ["O", 2.89, 0.54, -1.91]], "-1, not settled": [["Zr", -1.11, 1.72, 0.51], ["Zr", 1.9, -0.92, 0.08], ["Zr", -0.57, -0.46, -2.11], ["O", -2.31, 0.67, -1.17], ["O", 1.17, -1.54, -1.9], ["O", 0.76, -2.55, 0.73], ["O", -1.71, -2.05, -0.92], ["O", -0.41, 1.22, 2.59], ["O", 0.71, 2.73, 0.75], ["O", 2.55, 0.58, 1.5], ["O", 0.56, 1.09, -2.81], ["O", -2.67, 0.59, 1.51], ["O", 2.96, 0.65, -1.14], ["O", -2.12, -1.95, 1.71], ["Zr", -3.25, -0.89, 0.07], ["Zr", -1.45, -0.45, 3.1]], "-2, not settled": [["Zr", -1.01, 1.68, 0.53], ["Zr", 1.85, -0.87, 0.1], ["Zr", -0.52, -0.44, -2.0], ["O", -2.31, 0.69, -1.16], ["O", 1.23, -1.51, -1.88], ["O", 0.83, -2.59, 0.77], ["O", -1.7, -2.1, -0.91], ["O", -0.35, 1.23, 2.61], ["O", 0.76, 2.8, 0.82], ["O", 2.59, 0.61, 1.54], ["O", 0.62, 1.1, -2.82], ["O", -2.64, 0.61, 1.56], ["Zr", -3.16, -0.87, 0.1], ["O", 3.02, 0.67, -1.12], ["O", -2.07, -1.95, 1.74], ["Zr", -1.4, -0.44, 3.13]]}}}, "notes": {"on all the methods": ["Charges from +6 to −2 were calculated, in a supercell of 72 atoms whose images lie 9.6 Å apart. There, at one mean-value k-point, away from Γ, VASP relaxed 255 defect structures with PBEsol, and then, with r²SCAN, the best at each charge that the defect held. A relaxation stops, often at its first step in the second functional, once it is predicted to gain under 4 meV more in the first or 8 meV in the second (16 after its first step), and that gain is counted. One that runs out of steps may have up to 50 meV left. The size correction (after Kumagai and Oba) uses a static permittivity of 17 to 23 by axis. Of the structures in PBEsol, 80 began from random distortions on the reported site, at charges of +6, +4, +3, +2, +1, 0, −1 and −2. Where PBEsol left other forms near the best there, the lowest few were relaxed in r²SCAN too. Last, 14 in PBEsol began from the best structure of a nearby charge. That stage, with its finds carried to nearby charges, lowered the first supercell's own state by 0.94 eV at +6, 0.52 eV at +5, 0.13 eV at +1 and 0.05 eV at 0. Each of two sites of O had its own search through the charges. The numbers here are for the site O2, on which the defect costs least in r²SCAN, to within 0.05 eV, at a charge of +3.", "The levels on the other site are only for information, and are from r²SCAN's energies in the first supercell, counted from HSE06's valence-band top. On O1 it costs 0.61 eV more in mid-gap, and has (+6/+4) at 1.98 eV; (+4/+3) at 2.46 eV; (+3/+1) at 2.75 eV; (+1/−1) at 2.79 eV; (−1/−2) at 2.84 eV.", "Only the nearest neighbours are listed, so longer bonds may be left out.", "An element's sites are numbered in the order in which the structure lists them.", "Every value leaves out spin–orbit coupling, which in r²SCAN hardly changes the host's gap.", "The host was relaxed with its symmetry kept. On a coarser k-mesh that both codes took, VASP's gap with the supercell's PAW files differs from our DFT code's in HSE06 by +0.003 eV (+0.1%), and in DD-RSH-CAM by +0.014 eV (+0.2%).", "DD-RSH-CAM's share of exact exchange comes from the electronic permittivity in r²SCAN, and wasn't made self-consistent. Fitted to the screening in the random-phase approximation on r²SCAN's bands, its inverse range is 1.47 Å⁻¹.", "The search can still miss a lower structure. In 91 settled defects of a random sample, twelve further random starting structures at each charge that they held lowered the least energy at some Fermi level by over 0.1 eV in 11, in r²SCAN's first supercell. The median of those falls was 0.4 eV (17% of the gap), and the largest 1.9 eV. Counting unstable charges too, 27 of 424 states fell by over 0.1 eV. This record's values include no such further random structures.", "At a charge of +1 and 0, the stage with random starts replaced the search's earlier state, for a gain of under 0.5 eV. That earlier state didn't go on to any larger supercell or hybrid, where it could be the lower. ", "To scale any error here, 0.1 eV is 1.9% of this crystal's gap in HSE06. The tests and other runs of ours that the methods' notes cite mostly used earlier builds of the programs."], "on r²SCAN": ["Aligned by the mean electrostatic potential, HSE06's valence-band top lies 0.70 eV below r²SCAN's, and its conduction-band bottom 0.36 eV above r²SCAN's, whose gap is 4.15 eV with the supercell's settings. Unless it is said below, a deep level stays put while those edges move, so its depth changes by that edge's shift.", "With r²SCAN, VASP also relaxed the states that are stable or nearly so in a larger supercell, of 144 atoms whose images lie 12.5 Å apart, and corrected them likewise. That changed their energies by +0.22 eV at +6, +0.10 eV at +5, +0.05 eV at +4, +0.04 eV at +3, +0.04 eV at +2, +0.05 eV at +1, +0.10 eV at 0, +0.01 eV at −1 and 0.00 eV at −2. The results include those changes, while the structures and the relaxation that follows a capture are the first cell's. Any other charge takes the change of the nearest one that was repeated. Counting from the valence-band top, the first cell alone gave (+6/+4) at 2.33 eV; (+4/+3) at 2.40 eV; (+3/+1) at 2.89 eV; (+1/−1) at 3.14 eV; (−1/−2) at 3.35 eV. Not all of that is settled.", "The level (+6/+4) takes more than one electron at once (negative U), and there the charge +5 lies 0.57 eV higher.", "At a charge of −2, it has 3 Zr at 2.04 to 2.11 Å, where O had 3 Zr at 2.05 to 2.16 Å, and lies 0.3 Å off the site. At a charge of −1, with one unpaired electron and 59% of the atoms' spin on one C, it has 3 Zr at 2.11 to 2.23 Å, where O had 3 Zr at 2.05 to 2.16 Å, and lies 0.3 Å off the site. At a charge of +1, with one unpaired electron and 61% of the atoms' spin on one C, it has 1 O at 1.42 Å and 2 Zr at 2.17 to 2.22 Å, where O had 3 Zr at 2.05 to 2.16 Å (of which 1 Zr is now 3.14 Å away), and lies 1.0 Å off the site. At a charge of +3, with one unpaired electron and 43% of the atoms' spin on one C, it has 2 O at 1.39 Å, where O had 3 Zr at 2.05 to 2.16 Å (of which 3 Zr are now 2.33 to 2.67 Å away), and lies 1.1 Å off the site, and 2 O atoms have moved 0.8 to 1.0 Å towards the defect's site. At a charge of +4, it has 2 O at 1.31 Å, where O had 3 Zr at 2.05 to 2.16 Å (of which 3 Zr are now 2.43 to 2.70 Å away), and lies 1.2 Å off the site, and 2 O atoms have moved 0.9 Å towards the defect's site.", "The following capture's numbers are only for information, and aren't settled, since the energy of one of its two charges isn't. At a charge of +1 the defect can capture a hole from the valence-band top, which frees 2.79 eV. The atoms then rearrange, by 9.0 amu^½ Å in mass-weighted distance, and give 1.20 eV to phonons, so the emission peaks at 1.59 eV. Of that relaxation, 0.36 eV is the correction for the cell's size, mostly for the ions' polarisation beyond it. The motion and its forces are only those within the cell. An atom moves by 1.5 Å or more, even to the nearest copy of the final structure. Any error in HSE06's gap passes into these energies. So this capture's relaxation probably includes a step from one well to another, which one pair of parabolas doesn't describe, and no phonon energy, Huang–Rhys factor, barrier or width is given. This capture is at the level (+2/+1), 2.79 eV above the valence-band top and 2.42 eV below the conduction-band bottom. That isn't among the levels above, since the state at a charge of +2 misses being stable by 0.11 eV where it comes nearest. In that state, it has 2 O at 1.48 Å, where O had 3 Zr at 2.05 to 2.16 Å (of which 3 Zr are now 2.27 to 2.59 Å away), and lies 0.9 Å off the site, and 2 O atoms have moved 0.8 to 0.9 Å towards the defect's site.", "At a charge of +6 the correction for the cell's size is 3.3 eV. It takes the charge as a point, and hasn't been tested here at so high a charge, so what rests on that state is less sure than usual.", "The closed shell at a charge of +2 came out unstable beside a stable open one, from whose structure it may not have been started. So a lower form or spin of it may have been missed, and its energy and levels aren't settled. The closed shell at a charge of 0 came out unstable beside a stable open one, from whose structure it may not have been started. So a lower form or spin of it may have been missed, and its energy and levels aren't settled. That charge may be the lowest in mid-gap, so the energy there isn't settled.", "These numbers aren't settled, and are only for information. The charges that came out stable are +6, +4, +3, +1, −1 and −2. With the Fermi level at the valence-band top, the formation energy came out at −1.48 eV at a charge of +2 and 4.56 eV at 0. Counted from the valence-band top, the runs put the level (+3/+1) at 2.90 eV and the level (+1/−1) at 3.12 eV. In mid-gap the formation energy came out at 3.32 eV.", "O₂ is taken as no richer than at 1000 K and 1 bar, and all else is at 0 K. With the Fermi level less than 1.89 eV above the valence-band top its energy is below zero, so it would form until it had pushed the Fermi level back.", "The size correction reaches 3.3 eV in the first supercell, so the energy at a charge of +6, +5 and +4 is less sure. Its structure at a charge of +6 and 0 isn't described here, and may differ by bonds that are broken or made. HSE06 often makes so wide a gap too narrow, by a few tenths of an eV or, in the widest, by over 2 eV, so levels may lie further from one edge or both than is given, and one just inside the true gap may be missed. The edges' error also passes into the formation energies of charged states, and of those with a shallow or localised carrier.", "The chemical potentials rest on energies at 0 K in r²SCAN, by our DFT code, of the elements, the host and any competing phases, each relaxed within its symmetry and searched for lower magnetic states in small cells. Those phases were picked from lists of known and predicted crystals by earlier calculations and learned potentials' estimates, so one may have been missed. Unmeasured cells that seem to be only the host with a little of the guest weren't counted."], "on HSE06": ["Our DFT code then relaxed the perfect cell and eleven of the defect's structures in HSE06, on the same lattice. The perfect cell's atoms moved by up to 0.01 Å, which gained 0.04 eV, and the defect's structures were given the same moves beforehand. The valence-band top and the gap of 5.29 eV are HSE06's by our DFT code for the crystal's own cell, whose atoms were relaxed likewise, but on a k-mesh and with its symmetry kept. That widened the gap by 0.08 eV.", "The study in r²SCAN has these doubts. The closed shell at a charge of +2 came out unstable beside a stable open one, from whose structure it may not have been started. So a lower form or spin of it may have been missed, and its energy and levels aren't settled. The closed shell at a charge of 0 came out unstable beside a stable open one, from whose structure it may not have been started. So a lower form or spin of it may have been missed, and its energy and levels aren't settled. That charge may be the lowest in mid-gap, so the energy there isn't settled. The hybrid started only from its structures and what those became in the other hybrid, so a level beside a charge of +2 and 0 isn't settled here either.", "At each structure's end our DFT code searched for a lower electronic state, with the net spin free. The atoms were held in that search, so it can miss a state that is lower only once they have moved. For the states that count it found none more than 0.03 eV lower.", "At a charge of +6 the defect was also relaxed from the structure and spin that it has in DD-RSH-CAM, which gave the state that counts, whose gain on relaxing is from there.", "With r²SCAN, VASP also relaxed the states that are stable or nearly so in a larger supercell, of 144 atoms whose images lie 12.5 Å apart, and corrected them likewise. That changed their energies by +0.22 eV at +6, +0.10 eV at +5, +0.05 eV at +4, +0.04 eV at +3, +0.04 eV at +2, +0.05 eV at +1, +0.10 eV at 0, +0.01 eV at −1 and 0.00 eV at −2. HSE06 wasn't run in that cell, and its energies at those charges are given the same changes. Any other charge takes the change of the nearest one that was repeated.", "As the Fermi level rises through the gap, the defect's charge seems to go from +6 to +4, then +3, then +1, then −1, then −2. (+6/+4) lies 2.60 eV above the valence-band top and 2.69 eV below the conduction-band bottom. It takes more than one electron at once, but there the charge +2 lies 0.07 eV higher, so near that a negative U isn't shown. (+1/−1) isn't settled, and came out 3.28 eV above the valence-band top and 2.01 eV below the conduction-band bottom. It takes more than one electron at once, but there the charge 0 lies 0.06 eV higher, so near that a negative U isn't shown. (−1/−2) lies 3.33 eV above the valence-band top and 1.96 eV below the conduction-band bottom.", "Counting from the valence-band top, the study from r²SCAN's energies, in HSE06's gap of 5.21 eV on r²SCAN's structure, has (+6/+4) at 2.25 eV; (+4/+3) at 2.39 eV; (+3/+1) at 2.90 eV; (+1/−1) at 3.12 eV; (−1/−2) at 3.34 eV. Not all of that study's levels are settled.", "At a charge of −2, it has 3 Zr at 2.01 to 2.09 Å, where O had 3 Zr at 2.05 to 2.15 Å, and lies 0.3 Å off the site. At a charge of −1, with one unpaired electron and 55% of the atoms' spin on one C, it has 3 Zr at 2.10 to 2.22 Å, where O had 3 Zr at 2.05 to 2.15 Å, and lies 0.3 Å off the site. At a charge of +1, with one unpaired electron and 54% of the atoms' spin on one C, it has 1 O at 1.42 Å and 2 Zr at 2.16 to 2.23 Å, where O had 3 Zr at 2.05 to 2.15 Å (of which 1 Zr is now 3.14 Å away), and lies 1.0 Å off the site. At a charge of +3, with one unpaired electron and 40% of the atoms' spin on one C, it has 2 O at 1.37 to 1.40 Å, where O had 3 Zr at 2.05 to 2.15 Å (of which 3 Zr are now 2.33 to 2.67 Å away), and lies 1.0 Å off the site, and 2 O atoms have moved 0.8 to 1.0 Å towards the defect's site. At a charge of +4, it has 2 O at 1.30 Å, where O had 3 Zr at 2.05 to 2.15 Å (of which 3 Zr are now 2.44 to 2.70 Å away), and lies 1.2 Å off the site, and 2 O atoms have moved 0.9 to 1.0 Å towards the defect's site.", "The defect's own relaxation in HSE06 gained 0.40 eV at +6, 0.06 eV at +5, 0.05 eV at +4, 0.02 eV at +3, 0.02 eV at +2, 0.02 eV at +1, 0.01 eV at 0, 0.01 eV at −1 and 0.02 eV at −2.", "Of that relaxation, 0.32 eV is the correction for the cell's size, mostly for the ions' polarisation beyond it. The motion and its forces are only those within the cell. By the forces that set off that motion, the phonons' mean energy is 87 meV, and so the Huang–Rhys factor is 13. That makes the band 0.73 eV wide at half its height in the cold, and 0.76 eV at 300 K. The two states' parabolas cross 0.55 eV up, which is the classical barrier to capture without light. Any error in HSE06's gap passes into these energies. Stiff modes rule the phonons' mean energy, so the Huang–Rhys factor is a lower bound. This hybrid's light, as it's calculated here, wasn't checked against measurement.", "At a charge of +6 the correction for the cell's size is 3.2 eV. It takes the charge as a point, and hasn't been tested here at so high a charge, so what rests on that state is less sure than usual.", "HSE06 often makes so wide a gap too narrow, by a few tenths of an eV or, in the widest, by over 2 eV, so levels may lie further from one edge or both than is given, and one just inside the true gap may be missed."], "on DD-RSH-CAM": ["Our DFT code then relaxed the perfect cell and eleven of the defect's structures in DD-RSH-CAM, on the same lattice. The perfect cell's atoms moved by up to 0.06 Å, which gained 0.17 eV, and the defect's structures were given the same moves beforehand. The valence-band top and the gap of 6.33 eV are DD-RSH-CAM's by our DFT code for the crystal's own cell, whose atoms were relaxed likewise, but on a k-mesh and with its symmetry kept. That widened the gap by 0.17 eV. DD-RSH-CAM's share of exact exchange falls from 100% at short range to 21% at long range, which is the inverse of the crystal's electronic permittivity, and is half way between at 0.3 Å. Where a band edge is made of d levels whose shell isn't full, DD-RSH-CAM's gap can be far too wide: by 1 to 3 eV in the monoxides from MnO to NiO (Liu et al., 2020, J. Phys.: Condens. Matter 32, 015502). In our tests it is 0.7 eV too wide in TiO₂, whose shell is empty, and in LiCoO₂, whose cobalt has no moment, it is 6.5 eV where HSE06 gives 4.2.", "The study in r²SCAN has these doubts. The closed shell at a charge of +2 came out unstable beside a stable open one, from whose structure it may not have been started. So a lower form or spin of it may have been missed, and its energy and levels aren't settled. The closed shell at a charge of 0 came out unstable beside a stable open one, from whose structure it may not have been started. So a lower form or spin of it may have been missed, and its energy and levels aren't settled. That charge may be the lowest in mid-gap, so the energy there isn't settled. The hybrid started only from its structures and what those became in the other hybrid, so a level beside a charge of +2 and 0 isn't settled here either.", "At each structure's end our DFT code searched for a lower electronic state, with the net spin free. The atoms were held in that search, so it can miss a state that is lower only once they have moved. For the states that count it found none more than 0.03 eV lower.", "At a charge of +6 the defect was also relaxed from the structure and spin that it has in HSE06, which gave no clearly lower state that it holds tightly.", "With r²SCAN, VASP also relaxed the states that are stable or nearly so in a larger supercell, of 144 atoms whose images lie 12.5 Å apart, and corrected them likewise. That changed their energies by +0.22 eV at +6, +0.10 eV at +5, +0.05 eV at +4, +0.04 eV at +3, +0.04 eV at +2, +0.05 eV at +1, +0.10 eV at 0, +0.01 eV at −1 and 0.00 eV at −2. DD-RSH-CAM wasn't run in that cell, and its energies at those charges are given the same changes. Any other charge takes the change of the nearest one that was repeated.", "As the Fermi level rises through the gap, the defect's charge seems to go from +6 to +3, then +1, then −1, then −2. (+6/+3) lies 3.41 eV above the valence-band top and 2.92 eV below the conduction-band bottom. It takes more than one electron at once (negative U), and there the charge +5 lies 0.53 eV higher and +4 lies 0.06 eV higher. (+3/+1) isn't settled, and came out 3.71 eV above the valence-band top and 2.62 eV below the conduction-band bottom. It takes more than one electron at once (negative U), and there the charge +2 lies 0.15 eV higher. (+1/−1) isn't settled, and came out 3.97 eV above the valence-band top and 2.35 eV below the conduction-band bottom. It takes more than one electron at once (negative U), and there the charge 0 lies 0.12 eV higher. (−1/−2) lies 4.04 eV above the valence-band top and 2.29 eV below the conduction-band bottom.", "Counting from the valence-band top, the study from r²SCAN's energies, in HSE06's gap of 5.2 eV, has (+6/+4) at 2.25 eV; (+4/+3) at 2.39 eV; (+3/+1) at 2.90 eV; (+1/−1) at 3.12 eV; (−1/−2) at 3.34 eV. That puts (+6/+4) 2.96 eV, (+4/+3) 2.82 eV, (+3/+1) 2.31 eV, (+1/−1) 2.09 eV and (−1/−2) 1.87 eV below HSE06's conduction-band bottom. Not all of that study's levels are settled.", "At a charge of −2, it has 3 Zr at 2.01 to 2.07 Å, where O had 3 Zr at 2.05 to 2.14 Å. At a charge of −1, with one unpaired electron and 56% of the atoms' spin on one C, it has 3 Zr at 2.10 to 2.21 Å, where O had 3 Zr at 2.05 to 2.14 Å. At a charge of +1, with one unpaired electron and 55% of the atoms' spin on one C, it has 1 O at 1.40 Å and 2 Zr at 2.15 to 2.23 Å, where O had 3 Zr at 2.05 to 2.14 Å (of which 1 Zr is now 3.12 Å away), and lies 1.0 Å off the site. At a charge of +3, with one unpaired electron and 41% of the atoms' spin on one C, it has 2 O at 1.35 to 1.39 Å, where O had 3 Zr at 2.05 to 2.14 Å (of which 3 Zr are now 2.34 to 2.67 Å away), and lies 1.0 Å off the site, and 2 O atoms have moved 0.9 to 1.0 Å towards the defect's site. At a charge of +6, it has 3 O at 1.25 to 1.29 Å, where O had 3 Zr at 2.05 to 2.14 Å (of which 3 Zr are now 2.87 to 3.59 Å away), and lies 2.1 Å off the site, and one O atom has moved 1.7 Å towards the defect's site.", "The defect's own relaxation in DD-RSH-CAM gained 0.72 eV at +6, 0.50 eV at +5, 0.29 eV at +4, 0.15 eV at +3, 0.12 eV at +2, 0.04 eV at +1, 0.06 eV at 0, 0.03 eV at −1 and 0.05 eV at −2.", "The following capture's numbers are only for information, and aren't settled, since one of its two states isn't counted as stable. At a charge of +3 the defect can capture a hole from the valence-band top, which frees 3.35 eV. The atoms then move, by 2.3 amu^½ Å in mass-weighted distance, and give 1.41 eV to phonons, so the emission peaks at 1.95 eV. Of that relaxation, 0.35 eV is the correction for the cell's size, mostly for the ions' polarisation beyond it. The motion and its forces are only those within the cell. By the forces that set off that motion, the phonons' mean energy is 100 meV, and so the Huang–Rhys factor is 14. That makes the band 0.88 eV wide at half its height in the cold, and 0.90 eV at 300 K. The two states' parabolas cross 0.67 eV up, which is the classical barrier to capture without light. Any error in DD-RSH-CAM's gap passes into these energies. This capture is at the level (+4/+3), 3.35 eV above the valence-band top and 2.98 eV below the conduction-band bottom. That isn't among the levels above, since the state at a charge of +4 misses being stable by 0.06 eV where it comes nearest.", "At a charge of +6 the correction for the cell's size is 3.1 eV. It takes the charge as a point, and hasn't been tested here at so high a charge, so what rests on that state is less sure than usual.", "At a charge of +6 it has moved so far that it is really an interstitial beside a vacancy."]}, "run_times": ["HSE06 single point, with a search for lower states, in our DFT code (72 atoms): 25 s on one H200.", "HSE06 relaxation, with a search for lower states, in our DFT code (72 atoms): 11 s on one H200.", "HSE06 band edges of the host in our DFT code (12 atoms): 12 s on 16 vCPUs (AMD EPYC).", "HSE06 relaxation of the host's own cell in our DFT code (12 atoms): 41 s on 8 vCPUs (AMD EPYC).", "HSE06 band edges of the host in our DFT code (12 atoms): 31 s on 8 vCPUs (Intel Xeon).", "HSE06 relaxation, with a search for lower states, in our DFT code, 11 runs (72 atoms): 370 to 1,416 s each on 8 vCPUs (AMD EPYC, Intel Xeon).", "DD-RSH-CAM single point, with a search for lower states, in our DFT code (72 atoms): 23 s on one H200.", "DD-RSH-CAM relaxation, with a search for lower states, in our DFT code (72 atoms): 28 s on one H200.", "DD-RSH-CAM band edges of the host in our DFT code (12 atoms): 20 s on 16 vCPUs (AMD EPYC).", "DD-RSH-CAM relaxation of the host's own cell in our DFT code (12 atoms): 230 s on 8 vCPUs (Intel Xeon).", "DD-RSH-CAM band edges of the host in our DFT code (12 atoms): 51 s on 8 vCPUs (AMD EPYC).", "DD-RSH-CAM relaxation, with a search for lower states, in our DFT code, 11 runs (72 atoms): 1,074 to 2,491 s each on 8 vCPUs (AMD EPYC, Intel Xeon).", "HSE06 single point, with a search for lower states, in our DFT code (72 atoms): 356 s on 8 vCPUs (AMD EPYC).", "DD-RSH-CAM single point, with a search for lower states, in our DFT code (72 atoms): 217 s on 8 vCPUs (AMD EPYC).", "HSE06 single point of a reference in our DFT code, 2 runs (2 to 4 atoms): 10 to 24 s each on 8 vCPUs (AMD EPYC).", "r²SCAN single point, with a search for lower states, in our DFT code, 7 runs (72 atoms): 44 to 298 s each on 8 vCPUs (AMD EPYC, Intel Xeon).", "r²SCAN single point of a reference in our DFT code, 2 runs (2 to 4 atoms): 4 to 9 s each on 8 vCPUs (AMD EPYC).", "G₀W₀ of the host in our DFT code (12 atoms): 22 s on 16 vCPUs (AMD EPYC).", "G₀W₀ of a doped supercell in our DFT code, 4 runs (72 atoms): 60 to 101 s each on 16 vCPUs (Intel Xeon)."]}